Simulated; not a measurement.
{"formula": "RuI2Cl", "space_group": "Amm2", "property": "electric field gradients and quadrupole couplings", "method": {"name": "r²SCAN+rVV10", "program": "dft", "known_error": "In our tests on 74 crystals, 83 quadrupole couplings of various elements lay typically 10% from the measured ones, and within 25% four times in five, though small ones can be far off."}, "notes": ["The gradients are for atoms at rest. Vzz is the tensor's principal value of largest size. A coupling is the size of eQVzz/h, for the isotope's tabulated quadrupole moment Q (Stone, IAEA, INDC(NDS)-0833, 2021). A site's number counts its element's sites in the structure's order.", "Spin–orbit coupling is left out, which can move the gradients at and beside I. In our tests it moved some heavy elements' by next to nothing, and Bi's in Bi₂Se₃ by over half."], "caution": "The crystal's structure or ground state is in some doubt; see the notes after the results.", "structure": {"cell": {"a": 6.002, "b": 11.639, "c": 6.878}, "sites": [["Ru", "4c", 0.2788, 0, 0], ["I", "2a", 0, 0, 0.3117], ["I", "2b", 0.5, 0, 0.6669], ["I", "4d", 0, 0.1583, 0.8526], ["Cl", "4e", 0.5, 0.1463, 0.1429]], "relaxed_in": "r²SCAN+rVV10", "starting_structure": "a calculated one from the Open Quantum Materials Database"}, "values": {"sites": {"Ru": {"Vzz_1e21_V_per_m2": 15.3, "asymmetry": 0.07, "isotope": "101Ru", "quadrupole_coupling_size_MHz": 170, "highest_NQR_line_MHz": 50.8}, "I1": {"Vzz_1e21_V_per_m2": -61.4, "asymmetry": 0.37, "isotope": "127I", "quadrupole_coupling_size_MHz": 1021, "highest_NQR_line_MHz": 299}, "I2": {"Vzz_1e21_V_per_m2": -72.0, "asymmetry": 0.03, "isotope": "127I", "quadrupole_coupling_size_MHz": 1197, "highest_NQR_line_MHz": 359}, "I3": {"Vzz_1e21_V_per_m2": -64.8, "asymmetry": 0.19, "isotope": "127I", "quadrupole_coupling_size_MHz": 1079, "highest_NQR_line_MHz": 321}, "Cl": {"Vzz_1e21_V_per_m2": -20.3, "asymmetry": 0.09, "Vzz_axis": "at 89° to its shortest bond (to Ru)", "isotope": "35Cl", "quadrupole_coupling_size_MHz": 40.0, "highest_NQR_line_MHz": 20.0}}}, "ground_state": {"method": "r²SCAN+rVV10", "program": "dft", "energy_above_hull_meV_per_atom": 17, "magnetic_order": "none"}, "notes_on_the_results": {"notes": ["Among the atoms of Cl, Vzz lies along 2 different directions.", "By Löwdin's projections, Cl's p orbital along the axis of Vzz holds 1.99 electrons, and the two across it 1.66 each on average. These counts move charge from anions to cations, so they compare only between sites with like neighbours, and to about 0.03 electron. In our tests such counts followed large changes of a gradient, but not always those of about 10%.", "At Ru, I1, I2 and I3, a coarser mesh of k-points may change the gradient by up to a quarter, or by 0.04 × 10²¹ V/m² where it is small.", "The remaining notes are on the crystal's structure and ground state.", "The ground state's bands, in r²SCAN+rVV10, touch or overlap only slightly, and that functional can close a real gap.", "Spin–orbit coupling takes the ground state's density of states at the Fermi level from 0.11 to 0.06 per eV per atom."]}, "run_times": {"this_property": ["r²SCAN+rVV10 single point with electric field gradients, 2 runs (8 atoms): 10 s (768 k-points) and 45 s (1,728 k-points) on 16 vCPUs.", "r²SCAN+rVV10 single point (8 atoms, 360 k-points): 65 s on 4 vCPUs (Intel Xeon).", "Together these used 19 vCPU-minutes."]}}